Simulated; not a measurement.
{"formula": "Ca2Ag4In3", "space_group": "Cmce", "property": "Bader charges", "method": {"name": "r²SCAN, with Bader's analysis of the density", "program": "our DFT code", "known_error": "In our tests on over 100 crystals, our DFT code's and VASP's mean charges of an element differed by 0.01 e in the median, and by about 0.3 e at most, in perchlorates, where our DFT code's match a calculation with all the electrons."}, "notes": ["Sites are numbered by element in the order of the structure's list, and are given only where an element's atoms differ by 0.05 e or more.", "A Bader charge is not an oxidation state: in a salt it's usually smaller, and in an alloy it also counts how the atoms share the space.", "Our own script averages the atoms' charges, and gives any maximum of the density on a bond between two like atoms of a non-metal or metalloid to those atoms.", "Electrons between the atoms, as in an electride, count as an atom's unless the density has a maximum there."], "structure": {"cell": {"a": 6.078, "b": 17.296, "c": 7.859}, "sites": [["Ca", "8f", 0, 0.0977, 0.3969], ["Ag", "8e", 0.25, 0.4254, 0.25], ["Ag", "8f", 0, 0.164, 0.012], ["In", "4a", 0, 0, 0], ["In", "8e", 0.25, 0.2582, 0.25]], "relaxed_in": "r²SCAN", "starting_structure": "a calculated one from the Alexandria database"}, "values": {"mean_charges_e": {"Ca": 1.39, "Ag": -0.64, "In": -0.07}, "charges_of_unlike_sites_e": {"Ag1": -0.61, "Ag2": -0.68, "In1": -0.21, "In2": 0.0}, "mean_basin_volumes_Å3": {"Ca": 15.4, "Ag": 24.9, "In": 25.4}}, "ground_state": {"method": "r²SCAN", "program": "our DFT code", "energy_above_hull_meV_per_atom": 45, "magnetic_order": "none"}, "run_times": {"this_property": ["Our DFT code, r²SCAN single point with Bader charges (18 atoms, 216 k-points): 18 s on 16 vCPUs (AMD EPYC)."]}}